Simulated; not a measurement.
{"material": "ZrCu₅ on InGaAs₂(110)", "family": "metallic compounds on III–V and II–VI semiconductors", "design": {"semiconductor": "InGaAs2", "face": "(110)", "contact": "ZrCu5"}, "name": "ZrCu₅ on InGaAs₂(110)", "semiconductor": "InGaAs2", "semiconductor_face": "(110)", "contact": "ZrCu5", "contact_structure": "relaxed from COD 1524372", "contact_space_group": "F-43m", "spin": "none, so any magnetic order is left out", "terminating_element": null, "segregated_element": null, "method": "Periodic cells of alternating semiconductor and contact, each with two interfaces and its own orientation of the contact, which takes the strain. The learned potential PET-MAD chose each cell's endings and arrangement. Our DFT code then relaxed all but the semiconductor's middle in r²SCAN (PAW, 480 eV). A barrier joins r²SCAN's Fermi level to the bulk's HSE06 band edges through the electrostatic potential in that middle, with spin–orbit coupling in the valence edge. It and the interface energy are means of the cell's two interfaces. The interface energy is against the bulk semiconductor and the strained contact, whose strain energy is the learned potential's, at the chemical potentials given, which are in the middle of any range that is left free, and against the pure element for any added atoms. That with no reservoir has each cell at the potentials that favour it least, of those that the two crystals allow with the difference between the two mixed elements held as given. A relaxation has settled once its forces are under 0.12 eV/Å and the next step promises under 0.03 eV, or once they are under 0.35 eV/Å and two steps have gained under 0.03 eV.", "check_against_measurements": {"summary": "This method failed its comparison with measurements on such contacts. Against 47 published barriers of cleanly laid contacts on III–V crystals, nearly all pure metals and two on an antimony-covered face, it was 0.30 eV off (root mean square), and 0.19 eV too low on average. The difference between two contacts on one crystal was 0.22 eV off, which is worse than the 0.17 eV of predicting none, though the difference between two semiconductors under one metal did beat that. These compounds, the ordered alloys and interface energies are unchecked. So these values are this method's, and aren't known to be a real contact's.", "properties": {}}, "notes": ["arsenic's chemical potential is against its layers as r²SCAN relaxed them, which lie much further apart than in grey arsenic", "every interface is clean and at 0 K; the search lets the outer 3 to 4 Å of each crystal mix, which for a reactive metal can take up most or all of the contact, as that may be only 11 Å thick", "the search is short and can miss the lowest arrangement, and the barriers have no image lowering or band bending", "the k-mesh is shifted to leave out the zone's centre, so states at a band's very edge aren't sampled; a negative barrier means that the Fermi level lies in the band, and its size is rough", "VASP supplied the band edges' small steps from the k-mesh to the true extrema, and the spin–orbit shift", "the two mixed elements' chemical potentials differ as the energies of formation of InAs and GaAs do, or as nearly as the contact allows", "InGaAs₂ is an ordered crystal, which stands for the alloy with equal parts"], "caution": "Some of these results are doubtful; see the notes after them.", "electron_barrier_eV": -0.22, "hole_barrier_eV": 0.73, "hse06_band_gap_eV": 0.52, "interface_energy_J_per_m2": 0.6, "interface_energy_with_no_reservoir_J_per_m2": 0.79, "values_are": "means over the cells", "cells_without_a_result": 0, "barrier_standard_error_eV": 0.09, "barrier_standard_error_is": "from these cells' scatter", "chemical_potentials_against_the_elements_eV": {"In": -0.36, "Ga": -0.49, "As": -0.36, "Zr": -0.41, "Cu": -0.08}, "cells": [{"contact_face": "(111)", "contact_strains_percent": [-0.6, -1.9], "area_angstrom2": 98.4, "formula": "As51Cu75Ga24In21Zr20", "electron_barrier_eV": -0.3, "hole_barrier_eV": 0.82, "interface_energy_J_per_m2": 0.44, "rough_electron_barriers_at_the_semiconductors_upper_and_lower_faces_from_the_field_in_its_middle_eV": [-0.39, -0.22], "k_mesh": [4, 2, 1], "largest_force_eV_per_angstrom": 0.101, "relaxation_settled": true, "thickest_mixed_layer_angstrom": 1.2, "contact_atoms": 95, "contact_atoms_over_3.6_angstrom_from_the_semiconductors": 58, "structure_from_the_learned_potential": {"lattice_angstrom": [[-8.308, 0.0, 0.0], [-4.154, -11.84, 0.0], [-3.733, -5.79, 37.756]], "species": ["Cu", "Cu", "Cu", "Cu", "Cu", "Cu", "Cu", "Cu", "Cu", "Cu", "Cu", "Cu", "Cu", "Cu", "Cu", "Cu", "Cu", "Cu", "Cu", "Cu", "Cu", "Cu", "Zr", "Zr", "Cu", "Zr", "Zr", "Cu", "In", "Cu", "As", "As", "As", "As", "As", "As", "Ga", "As", "Ga", "Ga", "Ga", "As", "In", "In", "As", "As", "As", "In", "In", "Ga", "Ga", "Ga", "Ga", "As", "As", "As", "As", "As", "In", "As", "In", "As", "In", "As", "In", "Ga", "As", "Ga", "As", "Ga", "As", "Ga", "As", "As", "In", "As", "In", "As", "In", "As", "In", "Ga", "As", "Ga", "As", "Ga", "As", "Ga", "As", "As", "In", "As", "In", "As", "In", "As", "In", "Ga", "As", "Ga", "As", "Ga", "As", "Ga", "As", "As", "As", "As", "As", "In", "In", "In", "In", "Ga", "Ga", "Ga", "As", "As", "As", "Ga", "As", "Zr", "As", "As", "Cu", "Zr", "As", "Zr", "Zr", "Zr", "Zr", "As", "Cu", "Cu", "Cu", "Cu", "Cu", "Cu", "Cu", "Cu", "Cu", "Cu", "Cu", "Cu", "Cu", "Cu", "Cu", "Cu", "Cu", "Cu", "Cu", "Cu", "Cu", "Cu", "Cu", "Cu", "Zr", "Zr", "Zr", "Zr", "Zr", "Cu", "Cu", "Cu", "Cu", "Cu", "Cu", "Cu", "Cu", "Cu", "Cu", "Cu", "Cu", "Cu", "Cu", "Cu", "Cu", "Cu", "Cu", "Cu", "Cu", "Cu", "Cu", "Cu", "Cu", "Cu", "Zr", "Zr", "Zr", "Zr", "Zr"], "cartesian_positions_angstrom": [[-1.688, -0.268, -16.536], [-3.855, -6.207, -16.424], [-5.938, -7.418, -16.42], [-5.95, -5.045, -16.404], [-5.917, -9.812, -16.357], [-10.153, -9.758, -16.292], [-8.058, -3.847, -16.416], [-5.911, -2.625, -16.353], [-10.062, -7.407, -16.297], [-3.837, -1.407, -16.282], [-8.049, -8.623, -16.285], [-5.969, -0.295, -16.184], [-1.819, -2.645, -16.214], [-10.069, -4.996, -16.263], [-3.893, -10.928, -15.724], [-8.057, -1.595, -15.274], [-3.826, -8.403, -15.208], [-7.903, -6.205, -15.181], [-8.123, -10.917, -15.13], [-3.965, -3.982, -15.138], [-5.256, -6.158, -14.402], [-9.741, -9.144, -13.997], [-6.781, -3.774, -14.013], [-6.431, -8.737, -13.96], [-1.929, -3.258, -13.838], [-2.333, -6.102, -13.867], [-1.775, -0.165, -13.87], [-6.696, -0.209, -13.786], [-4.42, -1.805, -13.715], [-3.807, -10.0, -13.345], [-8.406, -7.288, -13.092], [-8.392, -1.949, -12.874], [-4.253, -7.66, -12.845], [-10.218, -10.403, -11.761], [-2.131, -4.46, -11.647], [-6.192, -10.42, -11.664], [-4.092, -0.108, -11.592], [-6.235, -4.511, -11.466], [-8.165, 0.038, -11.3], [-8.345, -5.801, -11.147], [-4.2, -5.848, -11.136], [-4.166, -1.31, -9.417], [-10.372, -8.965, -9.463], [-2.105, -2.902, -9.414], [-8.331, -7.327, -9.257], [-8.304, -1.333, -9.273], [-4.106, -7.33, -9.221], [-6.214, -8.875, -9.395], [-6.225, -2.924, -9.38], [-4.154, -0.01, -7.275], [-8.299, -5.911, -7.223], [-4.144, -5.898, -7.205], [-8.312, 0.024, -7.217], [-2.066, -4.531, -7.331], [-10.381, -10.481, -7.312], [-6.239, -10.473, -7.308], [-6.222, -4.539, -7.299], [-8.308, -7.283, -5.193], [-10.385, -8.88, -5.193], [-4.154, -7.283, -5.193], [-6.231, -8.88, -5.193], [-4.154, -1.363, -5.193], [-6.231, -2.96, -5.193], [-8.308, -1.363, -5.193], [-2.077, -2.96, -5.193], [-8.308, -5.92, -3.116], [-10.385, -10.478, -3.116], [-4.154, -5.92, -3.116], [-6.231, -10.478, -3.116], [-4.154, 0.0, -3.116], [-6.231, -4.557, -3.116], [-8.308, 0.0, -3.116], [-2.077, -4.557, -3.116], [-8.308, -7.283, -1.038], [-10.385, -8.88, -1.038], [-4.154, -7.283, -1.038], [-6.231, -8.88, -1.038], [-4.154, -1.363, -1.038], [-6.231, -2.96, -1.038], [-8.308, -1.363, -1.038], [-2.077, -2.96, -1.038], [-8.308, -5.92, 1.038], [-10.385, -10.478, 1.038], [-4.154, -5.92, 1.038], [-6.231, -10.478, 1.038], [-4.154, 0.0, 1.038], [-6.231, -4.557, 1.038], [-8.308, 0.0, 1.038], [-2.077, -4.557, 1.038], [-8.308, -7.283, 3.116], [-10.385, -8.88, 3.116], [-4.154, -7.283, 3.116], [-6.231, -8.88, 3.116], [-4.154, -1.363, 3.116], [-6.231, -2.96, 3.116], [-8.308, -1.363, 3.116], [-2.077, -2.96, 3.116], [-8.308, -5.92, 5.193], [-10.385, -10.478, 5.193], [-4.154, -5.92, 5.193], [-6.231, -10.478, 5.193], [-4.154, 0.0, 5.193], [-6.231, -4.557, 5.193], [-8.308, 0.0, 5.193], [-2.077, -4.557, 5.193], [-8.211, -7.291, 7.194], [-4.23, -1.393, 7.269], [-8.358, -1.419, 7.293], [-4.092, -7.235, 7.314], [-10.309, -8.829, 7.229], [-6.133, -8.845, 7.224], [-2.177, -2.955, 7.233], [-6.262, -3.056, 7.355], [-4.146, -0.073, 9.342], [-8.37, -5.932, 9.198], [-0.018, 0.221, 9.123], [-10.33, -10.406, 9.298], [-2.11, -4.648, 9.296], [-6.334, -10.33, 9.448], [-4.248, -6.127, 9.567], [-6.65, -4.194, 9.776], [-9.033, -2.738, 10.77], [-8.888, -7.354, 11.247], [-3.457, -2.053, 11.073], [-7.472, -9.369, 11.359], [-6.258, -6.472, 11.51], [-7.57, -0.475, 11.449], [-10.293, -9.772, 11.919], [-2.01, 0.13, 11.87], [-2.412, -5.23, 11.993], [-6.01, -2.664, 12.03], [-4.259, -8.313, 12.023], [-8.361, -3.811, 13.176], [-8.19, -10.789, 13.372], [-8.481, -6.111, 13.411], [-2.116, -2.669, 13.287], [-6.041, -9.277, 13.413], [-4.055, -1.326, 13.413], [-4.388, -6.37, 13.529], [-10.55, -7.534, 13.53], [-8.289, -8.428, 13.491], [-4.098, -10.689, 13.476], [-6.302, -4.897, 13.57], [-8.378, -1.413, 13.487], [-6.161, -0.202, 13.509], [-4.156, -3.909, 13.542], [-2.045, -0.168, 14.837], [-2.116, -4.982, 14.922], [-6.266, -2.558, 14.914], [-10.312, -9.714, 14.948], [-6.357, -7.229, 15.044], [-7.517, -9.657, 15.377], [-3.491, -7.296, 15.488], [-7.754, -4.929, 15.405], [-3.443, -2.582, 15.391], [-7.627, -0.177, 15.402], [-9.041, -2.573, 15.848], [-4.8, -0.212, 15.87], [-4.808, -9.64, 15.916], [-9.042, -7.31, 15.933], [-4.877, -4.939, 15.954], [-6.891, -10.862, 17.389], [-11.063, -8.495, 17.428], [-6.963, -6.118, 17.431], [-2.787, -3.76, 17.435], [-6.918, -1.391, 17.38], [-2.759, -1.375, 17.412], [-11.047, -10.85, 17.396], [-6.922, -8.478, 17.404], [-2.784, -6.097, 17.485], [-6.962, -3.735, 17.39], [-0.693, -0.195, 17.385], [-8.986, -9.69, 17.376], [-4.876, -7.295, 17.446], [-9.049, -4.928, 17.472], [-4.865, -2.56, 17.406], [-9.012, -2.546, 18.835], [-4.826, -0.191, 18.857], [-4.828, -9.663, 18.858], [-8.997, -7.307, 18.87], [-4.913, -4.917, 18.84], [-2.019, -0.18, 19.379], [-10.336, -9.65, 19.361], [-6.258, -7.326, 19.392], [-2.122, -4.923, 19.496], [-6.25, -2.584, 19.371], [-7.657, -4.916, 19.909], [-3.451, -2.574, 19.871], [-7.605, -0.194, 19.838], [-7.574, -9.648, 19.857], [-3.452, -7.276, 19.859]]}, "structure_relaxed_in_r2scan": {"lattice_angstrom": [[-8.308, 0.0, 0.0], [-4.154, -11.84, 0.0], [-3.753, -5.786, 37.785]], "species": ["Cu", "Cu", "Cu", "Cu", "Cu", "Cu", "Cu", "Cu", "Cu", "Cu", "Cu", "Cu", "Cu", "Cu", "Cu", "Cu", "Cu", "Cu", "Cu", "Cu", "Cu", "Cu", "Zr", "Zr", "Cu", "Zr", "Zr", "Cu", "In", "Cu", "As", "As", "As", "As", "As", "As", "Ga", "As", "Ga", "Ga", "Ga", "As", "In", "In", "As", "As", "As", "In", "In", "Ga", "Ga", "Ga", "Ga", "As", "As", "As", "As", "As", "In", "As", "In", "As", "In", "As", "In", "Ga", "As", "Ga", "As", "Ga", "As", "Ga", "As", "As", "In", "As", "In", "As", "In", "As", "In", "Ga", "As", "Ga", "As", "Ga", "As", "Ga", "As", "As", "In", "As", "In", "As", "In", "As", "In", "Ga", "As", "Ga", "As", "Ga", "As", "Ga", "As", "As", "As", "As", "As", "In", "In", "In", "In", "Ga", "Ga", "Ga", "As", "As", "As", "Ga", "As", "Zr", "As", "As", "Cu", "Zr", "As", "Zr", "Zr", "Zr", "Zr", "As", "Cu", "Cu", "Cu", "Cu", "Cu", "Cu", "Cu", "Cu", "Cu", "Cu", "Cu", "Cu", "Cu", "Cu", "Cu", "Cu", "Cu", "Cu", "Cu", "Cu", "Cu", "Cu", "Cu", "Cu", "Zr", "Zr", "Zr", "Zr", "Zr", "Cu", "Cu", "Cu", "Cu", "Cu", "Cu", "Cu", "Cu", "Cu", "Cu", "Cu", "Cu", "Cu", "Cu", "Cu", "Cu", "Cu", "Cu", "Cu", "Cu", "Cu", "Cu", "Cu", "Cu", "Cu", "Zr", "Zr", "Zr", "Zr", "Zr"], "cartesian_positions_angstrom": [[-1.683, -0.267, -16.524], [-3.851, -6.207, -16.438], [-5.936, -7.412, -16.412], [-5.939, -5.044, -16.418], [-5.887, -9.81, -16.356], [-10.137, -9.76, -16.313], [-8.053, -3.832, -16.44], [-5.899, -2.627, -16.437], [-10.054, -7.418, -16.307], [-3.835, -1.415, -16.314], [-8.04, -8.63, -16.342], [-5.952, -0.303, -16.215], [-1.835, -2.662, -16.131], [-10.047, -5.001, -16.322], [-3.869, -10.926, -15.725], [-8.04, -1.576, -15.284], [-3.812, -8.422, -15.211], [-7.894, -6.184, -15.165], [-8.098, -10.909, -15.153], [-3.96, -3.977, -15.131], [-5.262, -6.127, -14.398], [-9.722, -9.201, -13.993], [-6.697, -3.751, -14.082], [-6.497, -8.709, -13.99], [-2.005, -3.245, -13.703], [-2.393, -6.082, -13.957], [-1.789, -0.182, -13.854], [-6.657, -0.172, -13.826], [-4.415, -1.748, -13.757], [-3.832, -10.003, -13.332], [-8.49, -7.285, -13.088], [-8.383, -1.957, -12.895], [-4.278, -7.655, -12.848], [-10.243, -10.398, -11.731], [-2.112, -4.484, -11.593], [-6.179, -10.398, -11.664], [-4.107, -0.112, -11.61], [-6.246, -4.52, -11.479], [-8.167, 0.021, -11.321], [-8.334, -5.832, -11.135], [-4.202, -5.841, -11.147], [-4.179, -1.301, -9.396], [-10.381, -8.957, -9.474], [-2.125, -2.902, -9.433], [-8.332, -7.332, -9.224], [-8.319, -1.337, -9.276], [-4.114, -7.319, -9.213], [-6.217, -8.87, -9.404], [-6.234, -2.928, -9.403], [-4.161, -0.007, -7.281], [-8.3, -5.905, -7.226], [-4.145, -5.894, -7.215], [-8.311, 0.021, -7.231], [-2.069, -4.523, -7.326], [-10.385, -10.471, -7.304], [-6.24, -10.472, -7.306], [-6.224, -4.53, -7.294], [-8.308, -7.283, -5.193], [-10.385, -8.88, -5.193], [-4.154, -7.283, -5.193], [-6.231, -8.88, -5.193], [-4.154, -1.363, -5.193], [-6.231, -2.96, -5.193], [-8.308, -1.363, -5.193], [-2.077, -2.96, -5.193], [-8.308, -5.92, -3.116], [-10.385, -10.478, -3.116], [-4.154, -5.92, -3.116], [-6.231, -10.478, -3.116], [-4.154, 0.0, -3.116], [-6.231, -4.557, -3.116], [-8.308, 0.0, -3.116], [-2.077, -4.557, -3.116], [-8.308, -7.283, -1.038], [-10.385, -8.88, -1.038], [-4.154, -7.283, -1.038], [-6.231, -8.88, -1.038], [-4.154, -1.363, -1.038], [-6.231, -2.96, -1.038], [-8.308, -1.363, -1.038], [-2.077, -2.96, -1.038], [-8.308, -5.92, 1.038], [-10.385, -10.478, 1.038], [-4.154, -5.92, 1.038], [-6.231, -10.478, 1.038], [-4.154, 0.0, 1.038], [-6.231, -4.557, 1.038], [-8.308, 0.0, 1.038], [-2.077, -4.557, 1.038], [-8.308, -7.283, 3.116], [-10.385, -8.88, 3.116], [-4.154, -7.283, 3.116], [-6.231, -8.88, 3.116], [-4.154, -1.363, 3.116], [-6.231, -2.96, 3.116], [-8.308, -1.363, 3.116], [-2.077, -2.96, 3.116], [-8.308, -5.92, 5.193], [-10.385, -10.478, 5.193], [-4.154, -5.92, 5.193], [-6.231, -10.478, 5.193], [-4.154, 0.0, 5.193], [-6.231, -4.557, 5.193], [-8.308, 0.0, 5.193], [-2.077, -4.557, 5.193], [-8.197, -7.307, 7.173], [-4.204, -1.397, 7.236], [-8.336, -1.4, 7.281], [-4.097, -7.221, 7.297], [-10.314, -8.82, 7.238], [-6.116, -8.87, 7.252], [-2.14, -2.961, 7.266], [-6.247, -3.05, 7.367], [-4.116, -0.091, 9.332], [-8.363, -5.941, 9.178], [-0.007, 0.244, 9.137], [-10.294, -10.413, 9.286], [-2.094, -4.668, 9.309], [-6.321, -10.334, 9.46], [-4.251, -6.066, 9.54], [-6.676, -4.161, 9.761], [-9.085, -2.657, 10.771], [-8.838, -7.347, 11.248], [-3.494, -2.027, 11.076], [-7.472, -9.355, 11.364], [-6.227, -6.407, 11.478], [-7.534, -0.436, 11.47], [-10.324, -9.77, 11.926], [-1.994, 0.131, 11.934], [-2.285, -5.196, 12.062], [-6.053, -2.69, 12.019], [-4.286, -8.295, 12.015], [-8.349, -3.805, 13.186], [-8.2, -10.789, 13.387], [-8.434, -6.129, 13.432], [-2.103, -2.687, 13.286], [-6.052, -9.237, 13.434], [-4.037, -1.328, 13.418], [-4.391, -6.348, 13.508], [-10.582, -7.54, 13.532], [-8.331, -8.446, 13.516], [-4.106, -10.651, 13.488], [-6.298, -4.903, 13.578], [-8.393, -1.405, 13.474], [-6.145, -0.2, 13.518], [-4.159, -3.919, 13.537], [-2.034, -0.166, 14.853], [-2.12, -4.989, 14.91], [-6.286, -2.561, 14.909], [-10.326, -9.733, 14.949], [-6.368, -7.221, 15.051], [-7.527, -9.657, 15.386], [-3.518, -7.288, 15.479], [-7.757, -4.917, 15.411], [-3.445, -2.594, 15.375], [-7.629, -0.182, 15.383], [-9.048, -2.564, 15.87], [-4.812, -0.22, 15.894], [-4.832, -9.636, 15.943], [-9.063, -7.319, 15.956], [-4.892, -4.947, 15.988], [-6.899, -10.867, 17.395], [-11.076, -8.493, 17.421], [-6.97, -6.121, 17.44], [-2.789, -3.758, 17.441], [-6.929, -1.397, 17.379], [-2.76, -1.38, 17.404], [-11.056, -10.854, 17.387], [-6.935, -8.477, 17.423], [-2.791, -6.095, 17.487], [-6.965, -3.736, 17.41], [-0.699, -0.197, 17.387], [-8.997, -9.692, 17.38], [-4.886, -7.306, 17.448], [-9.055, -4.927, 17.498], [-4.872, -2.556, 17.394], [-9.01, -2.542, 18.861], [-4.832, -0.19, 18.897], [-4.833, -9.671, 18.856], [-9.004, -7.289, 18.894], [-4.899, -4.915, 18.867], [-2.032, -0.189, 19.391], [-10.355, -9.667, 19.361], [-6.242, -7.34, 19.423], [-2.155, -4.927, 19.522], [-6.238, -2.575, 19.386], [-7.664, -4.914, 19.898], [-3.457, -2.556, 19.852], [-7.61, -0.186, 19.832], [-7.598, -9.657, 19.842], [-3.487, -7.284, 19.858]]}}, {"contact_face": "(110)", "contact_strains_percent": [0.2, -0.6], "area_angstrom2": 98.4, "formula": "As52Cu83Ga25In24Zr18", "electron_barrier_eV": -0.04, "hole_barrier_eV": 0.56, "interface_energy_J_per_m2": 0.66, "rough_electron_barriers_at_the_semiconductors_upper_and_lower_faces_from_the_field_in_its_middle_eV": [0.12, -0.21], "k_mesh": [4, 2, 1], "largest_force_eV_per_angstrom": 0.076, "relaxation_settled": true, "thickest_mixed_layer_angstrom": 1.3, "contact_atoms": 101, "contact_atoms_over_3.6_angstrom_from_the_semiconductors": 63, "structure_from_the_learned_potential": {"lattice_angstrom": [[8.308, 0.0, 0.0], [0.0, 11.84, 0.0], [0.338, 4.902, 39.479]], "species": ["Cu", "Zr", "Cu", "Cu", "Cu", "Cu", "Cu", "Cu", "Zr", "Cu", "Zr", "Cu", "Cu", "Cu", "Cu", "Cu", "Cu", "Cu", "Cu", "Cu", "Cu", "Cu", "Zr", "Cu", "As", "Cu", "Zr", "Zr", "Cu", "Cu", "As", "As", "Ga", "As", "In", "As", "As", "As", "In", "In", "In", "Ga", "Ga", "Ga", "Ga", "As", "As", "As", "As", "As", "In", "As", "In", "As", "In", "As", "In", "Ga", "As", "Ga", "As", "Ga", "As", "Ga", "As", "As", "In", "As", "In", "As", "In", "As", "In", "Ga", "As", "Ga", "As", "Ga", "As", "Ga", "As", "As", "In", "As", "In", "As", "In", "As", "In", "Ga", "As", "Ga", "As", "Ga", "As", "Ga", "As", "As", "As", "As", "As", "In", "In", "In", "In", "Ga", "Ga", "Ga", "As", "As", "Ga", "As", "As", "As", "In", "As", "In", "In", "In", "As", "As", "Ga", "As", "Ga", "Ga", "As", "Cu", "As", "As", "As", "Cu", "Cu", "Ga", "Cu", "Cu", "Zr", "Zr", "Zr", "Cu", "Cu", "Cu", "Cu", "Cu", "Cu", "Cu", "Cu", "Cu", "Cu", "Cu", "Cu", "Cu", "Cu", "Cu", "Cu", "Cu", "Zr", "Cu", "Cu", "Zr", "Zr", "Cu", "Cu", "Cu", "Cu", "Cu", "Cu", "Cu", "Cu", "Cu", "Cu", "Cu", "Cu", "Cu", "Cu", "Cu", "Zr", "Zr", "Zr", "Cu", "Cu", "Cu", "Cu", "Cu", "Cu", "Cu", "Cu", "Cu", "Cu", "Cu", "Cu", "Cu", "Cu", "Cu", "Zr", "Zr", "Zr", "Cu", "Cu", "Cu", "Cu", "Cu", "Cu"], "cartesian_positions_angstrom": [[6.802, 1.359, -14.458], [1.229, 6.267, -14.448], [4.003, 5.294, -14.381], [5.36, 7.73, -14.394], [8.095, 3.813, -14.374], [1.154, 1.824, -14.367], [6.714, 5.752, -14.354], [4.004, 9.741, -14.369], [6.787, 10.222, -14.372], [2.596, 11.71, -14.352], [3.957, 2.347, -14.36], [1.268, 9.243, -14.338], [3.261, 7.702, -13.269], [7.444, 7.771, -13.164], [1.903, 3.83, -13.174], [0.52, 11.638, -13.15], [5.991, 3.814, -13.134], [4.66, 11.733, -13.066], [5.394, 9.165, -12.248], [2.443, 1.368, -12.187], [8.214, 5.347, -12.181], [1.229, 7.794, -11.962], [5.306, 6.084, -11.826], [6.737, 11.718, -11.931], [5.468, 1.857, -11.834], [2.507, 5.71, -11.928], [8.16, 2.588, -11.856], [2.7, 10.263, -11.893], [3.801, 3.614, -11.783], [8.048, 9.721, -11.778], [3.503, 7.82, -10.924], [7.474, 7.332, -10.822], [0.657, 0.243, -10.765], [8.328, 4.456, -9.77], [2.165, 2.744, -9.731], [4.24, 4.652, -9.526], [4.133, 10.828, -9.418], [0.158, 10.429, -9.074], [6.169, 2.904, -9.308], [6.122, 9.125, -9.324], [2.328, 9.004, -8.797], [8.189, 5.816, -7.375], [4.157, 5.855, -7.299], [4.133, 11.917, -7.206], [0.102, 11.954, -7.148], [2.13, 1.504, -7.357], [6.177, 7.304, -7.352], [6.27, 1.345, -7.251], [2.026, 7.084, -7.168], [0.0, 10.478, -5.193], [6.231, 8.88, -5.193], [0.0, 4.557, -5.193], [6.231, 2.96, -5.193], [4.154, 10.478, -5.193], [2.077, 8.88, -5.193], [4.154, 4.557, -5.193], [2.077, 2.96, -5.193], [0.0, 0.0, -3.116], [6.231, 7.283, -3.116], [0.0, 5.92, -3.116], [6.231, 1.363, -3.116], [4.154, 0.0, -3.116], [2.077, 7.283, -3.116], [4.154, 5.92, -3.116], [2.077, 1.363, -3.116], [0.0, 10.478, -1.038], [6.231, 8.88, -1.038], [0.0, 4.557, -1.038], [6.231, 2.96, -1.038], [4.154, 10.478, -1.038], [2.077, 8.88, -1.038], [4.154, 4.557, -1.038], [2.077, 2.96, -1.038], [0.0, 0.0, 1.038], [6.231, 7.283, 1.038], [0.0, 5.92, 1.038], [6.231, 1.363, 1.038], [4.154, 0.0, 1.038], [2.077, 7.283, 1.038], [4.154, 5.92, 1.038], [2.077, 1.363, 1.038], [0.0, 10.478, 3.116], [6.231, 8.88, 3.116], [0.0, 4.557, 3.116], [6.231, 2.96, 3.116], [4.154, 10.478, 3.116], [2.077, 8.88, 3.116], [4.154, 4.557, 3.116], [2.077, 2.96, 3.116], [0.0, 0.0, 5.193], [6.231, 7.283, 5.193], [0.0, 5.92, 5.193], [6.231, 1.363, 5.193], [4.154, 0.0, 5.193], [2.077, 7.283, 5.193], [4.154, 5.92, 5.193], [2.077, 1.363, 5.193], [8.298, 10.441, 7.219], [4.14, 4.566, 7.243], [4.152, 10.447, 7.256], [0.017, 4.59, 7.322], [6.238, 3.01, 7.227], [2.074, 2.966, 7.265], [2.069, 8.844, 7.312], [6.222, 8.834, 7.317], [-0.011, 11.861, 9.212], [4.192, 11.842, 9.291], [4.1, 5.828, 9.371], [6.242, 1.392, 9.273], [2.087, 1.329, 9.319], [0.013, 5.915, 9.465], [6.194, 7.2, 9.411], [2.076, 7.292, 9.469], [8.282, 10.49, 11.23], [6.092, 3.137, 11.209], [4.296, 10.519, 11.38], [2.088, 2.985, 11.336], [2.149, 9.072, 11.418], [6.332, 8.767, 11.506], [4.054, 4.688, 11.524], [8.285, 4.562, 11.624], [8.055, 11.758, 13.287], [6.146, 1.521, 13.316], [7.788, 6.867, 13.348], [4.121, 11.752, 13.555], [1.902, 1.389, 13.553], [0.67, 4.727, 13.978], [2.348, 8.848, 14.182], [5.964, 9.012, 14.272], [5.389, 5.089, 14.249], [1.45, 6.73, 15.22], [0.07, 8.666, 15.235], [2.854, 4.758, 15.299], [4.221, 2.765, 15.31], [7.202, 10.741, 15.368], [7.049, 3.195, 15.35], [1.619, 11.288, 15.404], [4.274, 7.261, 15.411], [5.641, 0.765, 15.518], [4.279, 10.284, 15.619], [1.613, 2.466, 15.653], [7.131, 6.205, 15.72], [0.799, 4.778, 16.512], [7.79, 0.814, 16.66], [6.445, 8.722, 16.639], [3.62, 0.872, 16.658], [2.133, 8.702, 16.649], [4.989, 4.717, 16.663], [0.182, 10.203, 17.839], [5.753, 2.318, 17.833], [4.288, 8.714, 17.82], [0.161, 2.794, 17.819], [2.942, 6.25, 17.853], [2.925, 10.679, 17.845], [5.68, 6.729, 17.857], [5.728, 11.189, 17.901], [1.542, 0.836, 17.867], [7.071, 4.749, 17.871], [0.162, 7.232, 17.899], [2.967, 3.278, 17.917], [7.802, 0.844, 19.085], [5.016, 4.773, 19.073], [2.239, 8.714, 19.043], [3.638, 0.816, 19.097], [0.892, 4.78, 19.028], [6.389, 8.726, 19.066], [1.555, 2.299, 20.279], [7.082, 6.242, 20.275], [4.315, 10.185, 20.267], [5.704, 0.828, 20.278], [2.925, 4.771, 20.293], [0.147, 8.714, 20.273], [4.33, 2.782, 20.293], [1.544, 6.726, 20.275], [7.095, 10.678, 20.277], [7.1, 3.289, 20.271], [4.312, 7.232, 20.278], [1.55, 11.18, 20.266], [3.641, 0.823, 21.473], [0.854, 4.767, 21.455], [6.39, 8.719, 21.465], [7.779, 0.819, 21.511], [5.017, 4.768, 21.505], [2.244, 8.719, 21.466], [5.716, 2.304, 22.69], [2.934, 6.249, 22.698], [0.158, 10.183, 22.667], [1.547, 0.827, 22.665], [7.084, 4.764, 22.688], [4.298, 8.71, 22.686], [0.172, 2.778, 22.686], [5.696, 6.73, 22.687], [2.935, 10.671, 22.667], [2.944, 3.3, 22.701], [0.159, 7.236, 22.689], [5.71, 11.171, 22.693], [7.811, 0.82, 23.91], [5.044, 4.799, 23.925], [2.231, 8.706, 23.862], [3.646, 0.843, 23.866], [0.873, 4.759, 23.901], [6.379, 8.703, 23.905]]}, "structure_relaxed_in_r2scan": {"lattice_angstrom": [[8.308, 0.0, 0.0], [0.0, 11.84, 0.0], [0.337, 4.884, 39.488]], "species": ["Cu", "Zr", "Cu", "Cu", "Cu", "Cu", "Cu", "Cu", "Zr", "Cu", "Zr", "Cu", "Cu", "Cu", "Cu", "Cu", "Cu", "Cu", "Cu", "Cu", "Cu", "Cu", "Zr", "Cu", "As", "Cu", "Zr", "Zr", "Cu", "Cu", "As", "As", "Ga", "As", "In", "As", "As", "As", "In", "In", "In", "Ga", "Ga", "Ga", "Ga", "As", "As", "As", "As", "As", "In", "As", "In", "As", "In", "As", "In", "Ga", "As", "Ga", "As", "Ga", "As", "Ga", "As", "As", "In", "As", "In", "As", "In", "As", "In", "Ga", "As", "Ga", "As", "Ga", "As", "Ga", "As", "As", "In", "As", "In", "As", "In", "As", "In", "Ga", "As", "Ga", "As", "Ga", "As", "Ga", "As", "As", "As", "As", "As", "In", "In", "In", "In", "Ga", "Ga", "Ga", "As", "As", "Ga", "As", "As", "As", "In", "As", "In", "In", "In", "As", "As", "Ga", "As", "Ga", "Ga", "As", "Cu", "As", "As", "As", "Cu", "Cu", "Ga", "Cu", "Cu", "Zr", "Zr", "Zr", "Cu", "Cu", "Cu", "Cu", "Cu", "Cu", "Cu", "Cu", "Cu", "Cu", "Cu", "Cu", "Cu", "Cu", "Cu", "Cu", "Cu", "Zr", "Cu", "Cu", "Zr", "Zr", "Cu", "Cu", "Cu", "Cu", "Cu", "Cu", "Cu", "Cu", "Cu", "Cu", "Cu", "Cu", "Cu", "Cu", "Cu", "Zr", "Zr", "Zr", "Cu", "Cu", "Cu", "Cu", "Cu", "Cu", "Cu", "Cu", "Cu", "Cu", "Cu", "Cu", "Cu", "Cu", "Cu", "Zr", "Zr", "Zr", "Cu", "Cu", "Cu", "Cu", "Cu", "Cu"], "cartesian_positions_angstrom": [[6.776, 1.384, -14.426], [1.213, 6.269, -14.487], [3.989, 5.278, -14.384], [5.347, 7.741, -14.391], [8.099, 3.836, -14.37], [1.151, 1.843, -14.363], [6.708, 5.766, -14.359], [3.995, 9.756, -14.376], [6.774, 10.213, -14.401], [2.593, 11.74, -14.347], [3.932, 2.364, -14.402], [1.248, 9.248, -14.363], [3.242, 7.729, -13.268], [7.431, 7.766, -13.156], [1.915, 3.855, -13.193], [0.502, 11.652, -13.164], [5.988, 3.816, -13.142], [4.685, 11.735, -13.078], [5.399, 9.194, -12.233], [2.473, 1.391, -12.168], [8.206, 5.326, -12.172], [1.213, 7.787, -11.96], [5.296, 6.132, -11.909], [6.747, 11.716, -11.916], [5.46, 1.851, -11.876], [2.507, 5.74, -11.968], [8.189, 2.548, -11.927], [2.656, 10.274, -12.003], [3.814, 3.632, -11.809], [8.029, 9.713, -11.818], [3.487, 7.828, -10.911], [7.473, 7.319, -10.806], [0.663, 0.216, -10.756], [8.368, 4.446, -9.747], [2.197, 2.748, -9.747], [4.286, 4.661, -9.558], [4.13, 10.84, -9.421], [0.127, 10.427, -9.051], [6.215, 2.905, -9.308], [6.097, 9.118, -9.296], [2.315, 9.032, -8.822], [8.205, 5.813, -7.395], [4.16, 5.853, -7.315], [4.126, 11.911, -7.218], [0.103, 11.952, -7.153], [2.132, 1.512, -7.351], [6.183, 7.296, -7.328], [6.265, 1.336, -7.24], [2.036, 7.102, -7.179], [0.0, 10.478, -5.193], [6.231, 8.88, -5.193], [0.0, 4.557, -5.193], [6.231, 2.96, -5.193], [4.154, 10.478, -5.193], [2.077, 8.88, -5.193], [4.154, 4.557, -5.193], [2.077, 2.96, -5.193], [0.0, 0.0, -3.116], [6.231, 7.283, -3.116], [0.0, 5.92, -3.116], [6.231, 1.363, -3.116], [4.154, 0.0, -3.116], [2.077, 7.283, -3.116], [4.154, 5.92, -3.116], [2.077, 1.363, -3.116], [0.0, 10.478, -1.038], [6.231, 8.88, -1.038], [0.0, 4.557, -1.038], [6.231, 2.96, -1.038], [4.154, 10.478, -1.038], [2.077, 8.88, -1.038], [4.154, 4.557, -1.038], [2.077, 2.96, -1.038], [0.0, 0.0, 1.038], [6.231, 7.283, 1.038], [0.0, 5.92, 1.038], [6.231, 1.363, 1.038], [4.154, 0.0, 1.038], [2.077, 7.283, 1.038], [4.154, 5.92, 1.038], [2.077, 1.363, 1.038], [0.0, 10.478, 3.116], [6.231, 8.88, 3.116], [0.0, 4.557, 3.116], [6.231, 2.96, 3.116], [4.154, 10.478, 3.116], [2.077, 8.88, 3.116], [4.154, 4.557, 3.116], [2.077, 2.96, 3.116], [0.0, 0.0, 5.193], [6.231, 7.283, 5.193], [0.0, 5.92, 5.193], [6.231, 1.363, 5.193], [4.154, 0.0, 5.193], [2.077, 7.283, 5.193], [4.154, 5.92, 5.193], [2.077, 1.363, 5.193], [8.291, 10.448, 7.22], [4.138, 4.574, 7.24], [4.153, 10.448, 7.247], [0.015, 4.603, 7.309], [6.24, 3.015, 7.231], [2.07, 2.978, 7.262], [2.063, 8.855, 7.316], [6.225, 8.834, 7.324], [-0.019, 11.876, 9.222], [4.182, 11.869, 9.268], [4.085, 5.842, 9.372], [6.234, 1.413, 9.282], [2.077, 1.341, 9.301], [0.014, 5.918, 9.465], [6.186, 7.206, 9.408], [2.07, 7.313, 9.463], [8.282, 10.515, 11.237], [6.053, 3.167, 11.226], [4.292, 10.549, 11.335], [2.079, 2.982, 11.337], [2.145, 9.084, 11.436], [6.326, 8.809, 11.49], [4.013, 4.72, 11.52], [8.275, 4.559, 11.592], [8.057, 11.793, 13.316], [6.167, 1.565, 13.325], [7.901, 6.873, 13.282], [4.124, 11.763, 13.515], [1.936, 1.364, 13.52], [0.664, 4.713, 13.997], [2.379, 8.841, 14.181], [6.004, 8.959, 14.243], [5.478, 5.088, 14.279], [1.489, 6.703, 15.258], [0.093, 8.629, 15.219], [2.839, 4.728, 15.279], [4.236, 2.75, 15.371], [7.233, 10.703, 15.364], [7.06, 3.189, 15.429], [1.628, 11.302, 15.458], [4.288, 7.237, 15.428], [5.629, 0.701, 15.491], [4.303, 10.26, 15.584], [1.621, 2.409, 15.653], [7.174, 6.218, 15.685], [0.813, 4.779, 16.551], [7.773, 0.795, 16.656], [6.466, 8.723, 16.635], [3.646, 0.849, 16.69], [2.133, 8.688, 16.654], [4.953, 4.72, 16.662], [0.182, 10.205, 17.812], [5.736, 2.305, 17.82], [4.301, 8.716, 17.8], [0.16, 2.787, 17.826], [2.931, 6.241, 17.832], [2.924, 10.669, 17.846], [5.69, 6.734, 17.84], [5.731, 11.177, 17.926], [1.543, 0.836, 17.867], [7.059, 4.74, 17.86], [0.172, 7.234, 17.948], [2.948, 3.268, 17.943], [7.801, 0.847, 19.083], [5.012, 4.79, 19.067], [2.257, 8.704, 19.046], [3.633, 0.8, 19.113], [0.877, 4.778, 19.041], [6.384, 8.716, 19.074], [1.539, 2.294, 20.268], [7.08, 6.246, 20.273], [4.313, 10.175, 20.272], [5.698, 0.831, 20.286], [2.919, 4.766, 20.298], [0.15, 8.718, 20.281], [4.327, 2.785, 20.291], [1.539, 6.72, 20.286], [7.09, 10.679, 20.281], [7.083, 3.29, 20.278], [4.308, 7.219, 20.294], [1.536, 11.173, 20.262], [3.635, 0.83, 21.487], [0.847, 4.763, 21.472], [6.397, 8.718, 21.474], [7.775, 0.819, 21.515], [5.017, 4.767, 21.509], [2.247, 8.712, 21.47], [5.706, 2.29, 22.695], [2.931, 6.242, 22.693], [0.142, 10.176, 22.671], [1.54, 0.829, 22.669], [7.074, 4.758, 22.703], [4.297, 8.711, 22.69], [0.161, 2.777, 22.693], [5.692, 6.728, 22.696], [2.936, 10.669, 22.664], [2.934, 3.294, 22.704], [0.157, 7.216, 22.704], [5.698, 11.172, 22.685], [7.797, 0.805, 23.915], [5.031, 4.79, 23.934], [2.214, 8.704, 23.858], [3.642, 0.841, 23.88], [0.875, 4.755, 23.92], [6.382, 8.705, 23.912]]}}, {"contact_face": "(110)", "contact_strains_percent": [0.2, -0.6], "area_angstrom2": 98.4, "formula": "As47Cu87Ga22In24Zr19", "electron_barrier_eV": -0.3, "hole_barrier_eV": 0.82, "interface_energy_J_per_m2": 0.72, "depth_of_the_deepest_atom_whose_bonding_differs_from_the_bulks_angstrom": 4.2, "k_mesh": [4, 2, 1], "largest_force_eV_per_angstrom": 0.111, "relaxation_settled": true, "thickest_mixed_layer_angstrom": 2.6, "contact_atoms": 106, "contact_atoms_over_3.6_angstrom_from_the_semiconductors": 65, "structure_from_the_learned_potential": {"lattice_angstrom": [[8.308, 0.0, 0.0], [0.0, 11.84, 0.0], [-3.002, 5.583, 37.948]], "species": ["Cu", "Zr", "Cu", "Cu", "Cu", "Cu", "Cu", "Cu", "Zr", "Zr", "Cu", "Cu", "Cu", "Cu", "Cu", "Cu", "Cu", "Cu", "Cu", "As", "Cu", "Cu", "Ga", "Zr", "Cu", "Zr", "Cu", "Cu", "Cu", "Cu", "Ga", "As", "As", "Cu", "In", "Zr", "As", "As", "In", "As", "In", "As", "In", "Ga", "Ga", "Ga", "As", "As", "As", "As", "Ga", "As", "In", "As", "In", "As", "In", "As", "In", "Ga", "As", "Ga", "As", "Ga", "As", "Ga", "As", "As", "In", "As", "In", "As", "In", "As", "In", "Ga", "As", "Ga", "As", "Ga", "As", "Ga", "As", "As", "In", "As", "In", "As", "In", "As", "In", "Ga", "As", "Ga", "As", "Ga", "As", "Ga", "As", "As", "As", "As", "As", "In", "In", "In", "In", "Ga", "Ga", "As", "Ga", "As", "Ga", "As", "As", "As", "In", "As", "In", "As", "Zr", "As", "In", "In", "Cu", "Cu", "Cu", "Cu", "Zr", "Cu", "Zr", "Cu", "Cu", "Zr", "Cu", "Cu", "Cu", "Cu", "Cu", "Cu", "Cu", "Cu", "Cu", "Cu", "Cu", "Cu", "Cu", "Cu", "Cu", "Cu", "Cu", "Cu", "Cu", "Cu", "Zr", "Zr", "Zr", "Cu", "Cu", "Cu", "Cu", "Cu", "Cu", "Cu", "Cu", "Cu", "Cu", "Cu", "Cu", "Cu", "Cu", "Cu", "Zr", "Zr", "Zr", "Cu", "Cu", "Cu", "Cu", "Cu", "Cu", "Cu", "Cu", "Cu", "Cu", "Cu", "Cu", "Cu", "Cu", "Cu", "Zr", "Zr", "Zr", "Cu", "Cu", "Cu", "Cu", "Cu", "Cu"], "cartesian_positions_angstrom": [[0.865, 7.935, -14.558], [6.361, 3.055, -14.634], [6.456, 7.514, -14.516], [5.101, 9.515, -14.529], [3.623, 4.007, -14.632], [2.258, 1.554, -14.596], [3.686, 11.433, -14.572], [0.855, 3.525, -14.574], [3.613, 6.946, -14.537], [0.874, 10.893, -14.51], [7.8, 5.512, -14.489], [6.374, 11.933, -14.502], [4.392, 1.602, -13.424], [0.134, 1.464, -13.339], [1.62, 5.499, -13.292], [2.949, 9.471, -13.278], [5.687, 5.515, -13.242], [7.282, 9.434, -13.162], [2.366, 0.13, -12.494], [4.951, 8.089, -12.411], [7.728, 3.858, -12.458], [7.663, 6.999, -12.371], [1.847, 7.588, -12.117], [2.289, 3.062, -12.224], [5.067, 3.596, -12.042], [5.055, 10.853, -11.961], [6.393, 1.557, -12.046], [3.623, 5.678, -11.782], [7.804, 11.441, -11.774], [1.175, 9.84, -11.747], [0.749, 5.413, -11.051], [4.11, 1.396, -11.024], [0.27, 1.802, -10.917], [6.455, 5.354, -10.833], [6.727, 7.924, -9.971], [2.095, 11.873, -9.761], [4.266, 4.849, -9.539], [8.134, 10.328, -9.53], [2.132, 8.547, -9.549], [4.248, 10.168, -9.356], [6.257, 2.888, -9.509], [8.261, 4.643, -8.9], [2.176, 3.224, -9.093], [4.289, 11.649, -7.346], [8.198, 11.709, -7.342], [4.192, 5.972, -7.244], [6.221, 1.36, -7.364], [2.124, 1.211, -7.3], [2.072, 7.288, -7.268], [6.196, 7.412, -7.345], [8.237, 6.12, -7.027], [0.0, 10.478, -5.193], [6.231, 8.88, -5.193], [0.0, 4.557, -5.193], [6.231, 2.96, -5.193], [4.154, 10.478, -5.193], [2.077, 8.88, -5.193], [4.154, 4.557, -5.193], [2.077, 2.96, -5.193], [0.0, 0.0, -3.116], [6.231, 7.283, -3.116], [0.0, 5.92, -3.116], [6.231, 1.363, -3.116], [4.154, 0.0, -3.116], [2.077, 7.283, -3.116], [4.154, 5.92, -3.116], [2.077, 1.363, -3.116], [0.0, 10.478, -1.038], [6.231, 8.88, -1.038], [0.0, 4.557, -1.038], [6.231, 2.96, -1.038], [4.154, 10.478, -1.038], [2.077, 8.88, -1.038], [4.154, 4.557, -1.038], [2.077, 2.96, -1.038], [0.0, 0.0, 1.038], [6.231, 7.283, 1.038], [0.0, 5.92, 1.038], [6.231, 1.363, 1.038], [4.154, 0.0, 1.038], [2.077, 7.283, 1.038], [4.154, 5.92, 1.038], [2.077, 1.363, 1.038], [0.0, 10.478, 3.116], [6.231, 8.88, 3.116], [0.0, 4.557, 3.116], [6.231, 2.96, 3.116], [4.154, 10.478, 3.116], [2.077, 8.88, 3.116], [4.154, 4.557, 3.116], [2.077, 2.96, 3.116], [0.0, 0.0, 5.193], [6.231, 7.283, 5.193], [0.0, 5.92, 5.193], [6.231, 1.363, 5.193], [4.154, 0.0, 5.193], [2.077, 7.283, 5.193], [4.154, 5.92, 5.193], [2.077, 1.363, 5.193], [4.176, 10.405, 7.201], [8.258, 4.53, 7.262], [0.004, 10.438, 7.255], [4.176, 4.618, 7.324], [2.109, 3.077, 7.171], [6.233, 8.852, 7.25], [6.184, 2.951, 7.276], [2.066, 8.824, 7.352], [4.382, 11.785, 9.168], [8.116, 5.98, 9.23], [2.314, 1.307, 9.09], [0.166, 11.86, 9.236], [6.032, 7.288, 9.339], [3.946, 5.769, 9.532], [6.409, 1.471, 9.465], [1.926, 7.208, 9.497], [4.585, 10.529, 11.377], [6.841, 8.832, 11.332], [0.468, 10.78, 11.429], [1.896, 2.012, 11.51], [3.952, 4.393, 11.714], [4.776, 1.591, 11.719], [7.595, 5.394, 11.672], [7.556, 2.637, 11.962], [1.674, 7.283, 12.152], [6.743, 11.459, 12.482], [5.304, 6.771, 12.344], [2.552, 11.134, 12.518], [7.562, 7.25, 13.469], [6.014, 4.512, 13.682], [4.773, 11.311, 13.782], [0.576, 0.676, 13.853], [0.558, 5.218, 13.754], [6.222, 9.195, 13.851], [3.607, 8.766, 13.803], [3.204, 1.312, 13.898], [2.235, 3.541, 13.586], [3.409, 5.792, 13.831], [0.679, 9.611, 13.962], [6.147, 1.664, 14.08], [1.346, 7.209, 14.816], [5.52, 7.063, 14.842], [8.299, 3.168, 14.886], [6.85, 11.116, 14.992], [4.106, 3.14, 14.997], [2.694, 11.076, 15.0], [1.992, 1.695, 16.248], [4.797, 9.631, 16.215], [7.521, 5.62, 16.094], [7.582, 1.239, 16.234], [2.055, 9.11, 16.177], [4.788, 5.164, 16.145], [6.223, 3.201, 16.188], [0.633, 11.051, 16.226], [3.434, 7.14, 16.101], [4.761, 0.734, 16.238], [7.56, 8.575, 16.146], [2.008, 4.663, 16.131], [8.29, 3.2, 17.356], [2.701, 11.078, 17.41], [5.488, 7.129, 17.307], [4.11, 3.199, 17.422], [6.856, 11.078, 17.418], [1.325, 7.1, 17.314], [6.181, 1.721, 18.62], [0.631, 9.604, 18.559], [3.411, 5.66, 18.549], [3.414, 1.231, 18.627], [6.176, 9.106, 18.56], [0.656, 5.172, 18.571], [2.05, 3.189, 18.597], [4.797, 11.07, 18.618], [7.575, 7.12, 18.539], [0.64, 0.726, 18.622], [3.408, 8.606, 18.557], [6.192, 4.672, 18.574], [4.108, 3.179, 19.816], [6.853, 11.065, 19.801], [1.33, 7.139, 19.726], [8.264, 3.191, 19.804], [2.719, 11.091, 19.831], [5.486, 7.114, 19.764], [2.019, 1.72, 21.044], [4.788, 9.599, 20.963], [7.558, 5.65, 20.993], [7.564, 1.219, 21.004], [2.026, 9.124, 20.952], [4.812, 5.17, 20.995], [6.209, 3.187, 21.007], [0.642, 11.067, 21.001], [3.418, 7.126, 20.945], [4.786, 0.724, 21.044], [7.551, 8.609, 20.948], [2.048, 4.668, 21.0], [8.274, 3.161, 22.211], [2.69, 11.091, 22.234], [5.453, 7.122, 22.181], [4.153, 3.21, 22.266], [6.852, 11.07, 22.223], [1.314, 7.131, 22.141]]}, "structure_relaxed_in_r2scan": {"lattice_angstrom": [[8.308, 0.0, 0.0], [0.0, 11.84, 0.0], [-2.981, 5.585, 37.965]], "species": ["Cu", "Zr", "Cu", "Cu", "Cu", "Cu", "Cu", "Cu", "Zr", "Zr", "Cu", "Cu", "Cu", "Cu", "Cu", "Cu", "Cu", "Cu", "Cu", "As", "Cu", "Cu", "Ga", "Zr", "Cu", "Zr", "Cu", "Cu", "Cu", "Cu", "Ga", "As", "As", "Cu", "In", "Zr", "As", "As", "In", "As", "In", "As", "In", "Ga", "Ga", "Ga", "As", "As", "As", "As", "Ga", "As", "In", "As", "In", "As", "In", "As", "In", "Ga", "As", "Ga", "As", "Ga", "As", "Ga", "As", "As", "In", "As", "In", "As", "In", "As", "In", "Ga", "As", "Ga", "As", "Ga", "As", "Ga", "As", "As", "In", "As", "In", "As", "In", "As", "In", "Ga", "As", "Ga", "As", "Ga", "As", "Ga", "As", "As", "As", "As", "As", "In", "In", "In", "In", "Ga", "Ga", "As", "Ga", "As", "Ga", "As", "As", "As", "In", "As", "In", "As", "Zr", "As", "In", "In", "Cu", "Cu", "Cu", "Cu", "Zr", "Cu", "Zr", "Cu", "Cu", "Zr", "Cu", "Cu", "Cu", "Cu", "Cu", "Cu", "Cu", "Cu", "Cu", "Cu", "Cu", "Cu", "Cu", "Cu", "Cu", "Cu", "Cu", "Cu", "Cu", "Cu", "Zr", "Zr", "Zr", "Cu", "Cu", "Cu", "Cu", "Cu", "Cu", "Cu", "Cu", "Cu", "Cu", "Cu", "Cu", "Cu", "Cu", "Cu", "Zr", "Zr", "Zr", "Cu", "Cu", "Cu", "Cu", "Cu", "Cu", "Cu", "Cu", "Cu", "Cu", "Cu", "Cu", "Cu", "Cu", "Cu", "Zr", "Zr", "Zr", "Cu", "Cu", "Cu", "Cu", "Cu", "Cu"], "cartesian_positions_angstrom": [[0.811, 7.936, -14.543], [6.356, 3.054, -14.694], [6.428, 7.499, -14.518], [5.078, 9.502, -14.526], [3.618, 4.004, -14.594], [2.243, 1.551, -14.593], [3.665, 11.419, -14.573], [0.833, 3.524, -14.579], [3.592, 6.933, -14.571], [0.883, 10.895, -14.577], [7.781, 5.51, -14.482], [6.386, 11.901, -14.486], [4.386, 1.57, -13.438], [0.1, 1.468, -13.357], [1.599, 5.485, -13.292], [2.925, 9.454, -13.29], [5.659, 5.515, -13.255], [7.27, 9.438, -13.168], [2.328, 0.129, -12.497], [4.988, 8.077, -12.423], [7.692, 3.849, -12.442], [7.651, 7.025, -12.38], [1.844, 7.583, -12.136], [2.245, 3.045, -12.272], [5.045, 3.593, -12.105], [5.0, 10.867, -12.021], [6.38, 1.573, -12.044], [3.584, 5.642, -11.768], [7.772, 11.445, -11.815], [1.148, 9.848, -11.789], [0.722, 5.467, -11.053], [4.114, 1.439, -11.02], [0.263, 1.783, -10.905], [6.38, 5.383, -10.858], [6.72, 7.947, -9.975], [2.135, 11.879, -9.79], [4.271, 4.885, -9.508], [8.156, 10.319, -9.542], [2.131, 8.558, -9.578], [4.276, 10.149, -9.333], [6.305, 2.935, -9.532], [8.364, 4.608, -8.883], [2.272, 3.176, -9.042], [4.31, 11.65, -7.349], [8.219, 11.711, -7.361], [4.201, 5.99, -7.246], [6.236, 1.372, -7.362], [2.133, 1.177, -7.254], [2.084, 7.311, -7.261], [6.209, 7.418, -7.33], [8.255, 6.122, -7.041], [0.0, 10.478, -5.193], [6.231, 8.88, -5.193], [0.0, 4.557, -5.193], [6.231, 2.96, -5.193], [4.154, 10.478, -5.193], [2.077, 8.88, -5.193], [4.154, 4.557, -5.193], [2.077, 2.96, -5.193], [0.0, 0.0, -3.116], [6.231, 7.283, -3.116], [0.0, 5.92, -3.116], [6.231, 1.363, -3.116], [4.154, 0.0, -3.116], [2.077, 7.283, -3.116], [4.154, 5.92, -3.116], [2.077, 1.363, -3.116], [0.0, 10.478, -1.038], [6.231, 8.88, -1.038], [0.0, 4.557, -1.038], [6.231, 2.96, -1.038], [4.154, 10.478, -1.038], [2.077, 8.88, -1.038], [4.154, 4.557, -1.038], [2.077, 2.96, -1.038], [0.0, 0.0, 1.038], [6.231, 7.283, 1.038], [0.0, 5.92, 1.038], [6.231, 1.363, 1.038], [4.154, 0.0, 1.038], [2.077, 7.283, 1.038], [4.154, 5.92, 1.038], [2.077, 1.363, 1.038], [0.0, 10.478, 3.116], [6.231, 8.88, 3.116], [0.0, 4.557, 3.116], [6.231, 2.96, 3.116], [4.154, 10.478, 3.116], [2.077, 8.88, 3.116], [4.154, 4.557, 3.116], [2.077, 2.96, 3.116], [0.0, 0.0, 5.193], [6.231, 7.283, 5.193], [0.0, 5.92, 5.193], [6.231, 1.363, 5.193], [4.154, 0.0, 5.193], [2.077, 7.283, 5.193], [4.154, 5.92, 5.193], [2.077, 1.363, 5.193], [4.16, 10.398, 7.17], [8.255, 4.527, 7.257], [0.011, 10.45, 7.24], [4.178, 4.623, 7.296], [2.111, 3.072, 7.193], [6.235, 8.869, 7.242], [6.179, 2.942, 7.295], [2.061, 8.817, 7.363], [4.416, 11.757, 9.159], [8.124, 5.993, 9.236], [2.351, 1.292, 9.081], [0.175, 11.882, 9.234], [6.055, 7.314, 9.316], [3.979, 5.77, 9.531], [6.398, 1.46, 9.458], [1.943, 7.216, 9.486], [4.605, 10.535, 11.356], [6.848, 8.852, 11.336], [0.467, 10.799, 11.423], [1.898, 2.022, 11.497], [3.967, 4.403, 11.708], [4.786, 1.664, 11.726], [7.575, 5.45, 11.691], [7.604, 2.705, 11.992], [1.649, 7.283, 12.152], [6.738, 11.492, 12.457], [5.287, 6.828, 12.44], [2.558, 11.081, 12.513], [7.56, 7.27, 13.502], [6.017, 4.535, 13.756], [4.765, 11.294, 13.757], [0.581, 0.65, 13.882], [0.548, 5.21, 13.78], [6.162, 9.176, 13.835], [3.537, 8.733, 13.922], [3.212, 1.305, 13.867], [2.218, 3.526, 13.582], [3.385, 5.762, 13.821], [0.653, 9.597, 13.984], [6.177, 1.67, 14.059], [1.322, 7.206, 14.845], [5.531, 7.078, 14.907], [8.312, 3.15, 14.893], [6.834, 11.086, 14.981], [4.095, 3.138, 14.975], [2.696, 11.098, 15.01], [1.993, 1.697, 16.242], [4.807, 9.64, 16.206], [7.534, 5.637, 16.108], [7.57, 1.226, 16.229], [2.058, 9.107, 16.201], [4.788, 5.147, 16.157], [6.219, 3.194, 16.194], [0.623, 11.047, 16.233], [3.419, 7.113, 16.127], [4.766, 0.748, 16.252], [7.57, 8.599, 16.204], [2.013, 4.651, 16.169], [8.282, 3.181, 17.36], [2.698, 11.077, 17.405], [5.475, 7.118, 17.334], [4.102, 3.196, 17.415], [6.849, 11.079, 17.423], [1.324, 7.099, 17.33], [6.185, 1.712, 18.628], [0.64, 9.608, 18.57], [3.413, 5.657, 18.56], [3.417, 1.23, 18.63], [6.171, 9.106, 18.579], [0.643, 5.166, 18.573], [2.045, 3.187, 18.604], [4.798, 11.073, 18.626], [7.574, 7.124, 18.554], [0.642, 0.739, 18.618], [3.42, 8.607, 18.571], [6.189, 4.674, 18.583], [4.106, 3.181, 19.816], [6.859, 11.066, 19.813], [1.331, 7.126, 19.741], [8.256, 3.188, 19.81], [2.714, 11.08, 19.828], [5.485, 7.114, 19.78], [2.021, 1.709, 21.042], [4.799, 9.602, 20.969], [7.573, 5.661, 21.0], [7.556, 1.216, 21.016], [2.015, 9.121, 20.958], [4.812, 5.167, 21.007], [6.204, 3.185, 21.011], [0.646, 11.074, 21.015], [3.416, 7.117, 20.951], [4.785, 0.725, 21.035], [7.561, 8.618, 20.956], [2.042, 4.657, 20.993], [8.28, 3.16, 22.219], [2.706, 11.089, 22.234], [5.465, 7.12, 22.188], [4.139, 3.198, 22.274], [6.856, 11.067, 22.247], [1.308, 7.118, 22.155]]}}], "notes_on_the_results": {"notes": ["in cell 1 the two interfaces together are rich in the semiconductor's anions, as the search could choose among a face's endings and add atoms; a real contact with fewer to draw on could have another barrier", "at electron barriers under 0.17 eV the Fermi level is inside r²SCAN's own conduction band, whose electrons may hold the barrier up", "in 1 of its 3 cells the two crystals have mixed, so the interface isn't abrupt: the barrier there is that of the mixed layer found, and not of the contact's own crystal and face, and the interface energy includes the heat of that reaction, as far as this thin cell and short search let it go", "the search could add or remove atoms at the chemical potentials given, as if from a reservoir, and the interface energy includes what that gained; had the two crystals been their only source, with pure elements left over or the alloy's proportions shifted, the same cells would give 0.79 J/m², or less if those elements reacted in turn", "the calculated gap is 0.2 to 0.4 eV narrower than the measured one"]}, "run_times": ["structure search with the learned potential PET-MAD, 4 runs (140 to 202 atoms): 581 to 1,065 s each on 16 vCPUs (AMD EPYC).", "r²SCAN relaxation in our DFT code, 3 runs (191 to 202 atoms): 205 to 228 s each on 60 vCPUs (AMD EPYC, Intel Xeon).", "r²SCAN single point in our DFT code (191 atoms): 870 s on 60 vCPUs (Intel Xeon).", "r²SCAN single point in our DFT code, 2 runs (199 to 202 atoms): 240 to 243 s each on 60 vCPUs (AMD EPYC, Intel Xeon)."]}